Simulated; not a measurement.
{"step": "cyclo[C(CH3)(NCH3)N(CH3)Si]* → SiN(C(CH3)(NCH3))(CH3)*", "face": "NiSi(010)", "about": "Part of a network of reactions for the thermal atomic layer deposition of NiSi on itself. The slab was cut from the crystal at rev-vdW-DF2's lattice (a = 5.156, b = 3.364, c = 5.600 Å), and is 6.7 Å thick, with its lowest 40% of atoms held and Ni and Si outermost. In rev-vdW-DF2 its surface energy is 16% above that of the lowest face that was tried, (111), at chemical potentials midway between those of the film's equilibria with its two neighbouring solids. In rev-vdW-DF2's tests of this slab with Cl, CO and an adatom, a finer k-mesh than the energies' moved an energy of adsorption by up to 0.01 eV (0.9%), a wider cell (where the site was the same) by 0.05 eV (3.9%), and more held layers by 0.03 eV (2.3%), where the percentages are of those energies' mean size. Large adsorbates in the wide cell also shift the top atoms sideways, by up to 0.5 Å, which those tests don't cover. ", "method": "Plane-wave PAW DFT in our DFT code. rev-vdW-DF2 made the structures and vibrations, from starts that learned potentials proposed, and r²SCAN+rVV10, optB88-vdW and RPBE are single points on those structures. optB88-vdW is close kin to rev-vdW-DF2, so their agreement shows little, and RPBE has no dispersion, so it binds large fragments too weakly. A star marks what is adsorbed. Each fragment is alone in its cell on a clean face, where a film that grows is crowded and rough. Energies are electronic, with no zero-point energy unless they say so. The slab is Ni40Si40, with its lowest 32 atoms held, in a cell of 1.16 nm² by 25 Å, with a dipole correction. Its k-mesh is 2×2 shifted for structures and 3×3 shifted for energies, which are extrapolated from a Gaussian smearing of 0.2 eV. Each energy had a search for lower electronic states. rev-vdW-DF2's also tested for a magnet, and the other methods have spin only where it found one. Wavenumbers are with the slab held still, so by the reduced mass the stretch of a bond to one of its atoms is too low, by up to about half where that atom is much the lighter. Reactants and products are each at their lowest found, and apart, from runs that aren't among those timed here. Atoms count as bonded within 1.22 times the sum of their covalent radii plus 0.1 Å, and hollows of different stacking aren't told apart.", "search": "The learned potential PET-MAD began 18 scans and 40 guesses with the bonds half made, and refined the lowest, which it also tried at 24 other places. Another learned potential climbed from 32 copies of the lowest tops. DFT tried 1 of the lowest paths, and a lower one may exist. Moves between sites and conformers are taken to be faster than the step. One calculator jumped between all these structures, which is the likely cause of any warning on its trajectory's energy.", "known_errors": ["Against 15 barriers of small molecules on Ru, Rh, Ir and NiAl, derived from measurements (three are those of functionals that match molecular beams, one of them RPBE), the mean absolute error was 0.41 eV (46% of the mean size) in rev-vdW-DF2, 0.50 (55%) in r²SCAN+rVV10, 0.35 (39%) in optB88-vdW and 0.16 (18%) in RPBE. On average rev-vdW-DF2 put the 7 from the gas 0.56 eV (77%) too low, the 5 splittings on the surface 0.29 eV (31%) too low and the 3 recombinations 0.28 eV (22%) too high. In rev-vdW-DF2, 29 differences between them of over 0.2 eV (0.87 on average) were 58% off, and 86% had the right sign. So rev-vdW-DF2 missed our pass mark (0.2 eV and 25%, with differences under 50% off and 85% right in sign). RPBE met it. Trends between faces are barely tested. No measured case had a halogen, a precursor or a large ligand, or was on Mo or a silicide.", "A random 162 steps were searched again on PET-MAD alone, about three times as hard and from another seed. In rev-vdW-DF2 its top was over 0.1 eV lower (about 14% of a typical barrier) in 24, and that much higher in 11. Only 10 of the lower ones were converged saddles that lead to the products, and those were at most 0.5 eV lower.", "As a test of the program alone, VASP made r²SCAN+rVV10 single points on the same structures for 1099 steps of smaller fragments without spin. Its barriers differed from our DFT code's by a mean 0.004 eV (0.6% of their mean size), and by at most 0.03."], "outcome": "On the lowest proposed path DFT found no saddle, and its start relaxed straight to the products. The top is no stationary point: DFT relaxed it with its reacting coordinates held where PET-MAD's path was highest, and with springs on any other bond within the adsorbate that was about to part.", "reaction_energy_eV": {"rev-vdW-DF2": -0.68, "r²SCAN+rVV10": -0.72, "optB88-vdW": -0.68, "RPBE": -1.01, "range": "0.33 eV, 43% of their mean size (0.04 eV without RPBE)", "signs": "agree"}, "in_rev-vdW-DF2": {"apart": {"cyclo[C(CH3)(NCH3)N(CH3)Si]*": "N to 1 Si; C to 1 Si; Si to 2 Ni and 3 Si", "SiN(C(CH3)(NCH3))(CH3)*": "N to 1 Si; Si to 2 Ni and 4 Si"}, "along_the_path": {"top": {"eV_against_the_top_on_the_structures_mesh": 0.0, "parting_C6–Si11_Å": 3.03, "bonded": "N to 1 Si; Si to 3 Ni and 3 Si; N to 1 Ni"}, "after": {"eV_against_the_top_on_the_structures_mesh": -0.34, "parting_C6–Si11_Å": 2.76, "bonded": "N to 1 Si; Si to 2 Ni and 4 Si"}}, "at_the_top": {"bonds_to_the_slab_Å": {"N5–Si(s)": [1.86], "Si11–Si(s)": [2.3, 2.32, 2.66], "Si11–Ni(s)": [2.3, 2.63, 2.81], "N12–Ni(s)": [2.1]}, "own_bonds_Å": {"C1–N5": 1.46, "N5–C6": 1.35, "C6–C7": 1.5, "C6–N12": 1.34, "Si11–N12": 2.25, "N12–C13": 1.47}, "bader_charge_e": -0.32, "bader_charges_e": {"C1": 0.32, "N5": -1.39, "C6": 0.99, "C7": 0.02, "Si11": 0.36, "N12": -1.17, "C13": 0.32}, "work_function_eV": {"clean": 5.01, "with_it": 3.49}, "d_band_centre_of_the_bonded_atoms_when_clean_eV": -2.11, "largest_move_of_a_slab_atom_Å": 0.38, "wavenumbers_cm-1": "56i 64 101 109 162 174 175 192 233 242 262 295 314 337 367 422 530 548 609 806 943 1004 1029 1082 1089 1105 1131 1148 1348 1360 1374 1407 1409 1419 1424 1439 1443 1455 1478 2879 2914 2943 2947 2984 2988 3020 3021 3062", "structure_Å": "C1 0.00 0.00 2.55; H2 0.90 0.08 1.93; H3 -0.25 -1.07 2.64; H4 0.26 0.40 3.54; N5 -1.08 0.77 1.93; C6 -1.87 1.52 2.72; C7 -1.99 1.24 4.19; H8 -1.72 0.20 4.41; H9 -3.03 1.40 4.52; H10 -1.35 1.90 4.79; Si11 -1.24 3.76 0.78; N12 -2.53 2.54 2.16; C13 -3.39 3.38 3.00; H14 -4.34 2.87 3.22; H15 -2.90 3.68 3.93; H16 -3.64 4.29 2.43; Si(s) -1.52 0.69 0.12; Si(s) -2.39 3.98 -1.62; Ni(s) -0.12 4.89 -1.53; Ni(s) -0.75 2.37 -1.41; Si(s) 0.92 3.33 0.12; Si(s) -1.59 5.93 0.02; Ni(s) -3.02 2.46 0.12"}}, "notes": ["In rev-vdW-DF2, r²SCAN+rVV10, optB88-vdW, RPBE the top lies below the reactants or the products, so the barrier is at least the rise to the higher of those."], "run_times": ["a search for a fragment's poses with the learned potential PET-MAD (96 atoms): 1,240 s on 16 vCPUs (AMD EPYC).", "a search for a step's saddles with the learned potential PET-MAD (96 atoms): 1,067 s on 16 vCPUs (AMD EPYC).", "rev-vdW-DF2 search for a saddle and its ends in our DFT code, with the learned potential PET-MAD choosing the steps, 2 runs (96 atoms): 626 to 913 s each on 16 vCPUs (AMD EPYC).", "rev-vdW-DF2 relaxation of a slab in our DFT code (80 atoms): 40 s on 16 vCPUs (Intel Xeon).", "rev-vdW-DF2 single point on a slab in our DFT code, with a search for lower electronic states, 3 runs (80 to 96 atoms): 38 to 613 s each on 16 vCPUs (Intel Xeon).", "r²SCAN+rVV10 single point on a slab in our DFT code, with a search for lower electronic states, 2 runs (80 to 96 atoms): 122 to 477 s each on 16 vCPUs (AMD EPYC, Intel Xeon).", "optB88-vdW single point on a slab in our DFT code, with a search for lower electronic states, 2 runs (80 to 96 atoms): 35 to 81 s each on 16 vCPUs (AMD EPYC).", "RPBE single point on a slab in our DFT code, with a search for lower electronic states, 2 runs (80 to 96 atoms): 28 to 51 s each on 16 vCPUs (AMD EPYC).", "searches for saddles and their ends with a learned potential, and not DFT (96 atoms): 34 s on one shared H100.", "rev-vdW-DF2 force constants of an adsorbate by finite differences in our DFT code, 3 runs (96 atoms): 425 to 1,021 s each on 16 vCPUs (AMD EPYC)."]}